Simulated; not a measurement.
{"formula": "PbCe2Br8", "space_group": "C2/m", "property": "refractive index and optical absorption", "method": {"name": "r²SCAN+rVV10 by independent particles, moved to HSE06's gap, without excitons, local fields, phonons or spin–orbit coupling", "program": "dft", "known_error": "We have no test on magnets, and in our tests on 54 other crystals with direct gaps over 1.2 eV, it missed the refractive index measured below the gap by 3% on average."}, "notes": ["Spin–orbit coupling, which is left out, splits a partly filled f shell, and may change the gap and this spectrum markedly.", "The onsets share the error of HSE06's gap. We have no test on such magnets, and in our tests on 44 magnetic insulators of 3d metals HSE06 missed the measured gap by 0.7 eV on average.", "The remaining notes are on the crystal's structure and ground state.", "r²SCAN leaves the 4f electron of trivalent Ce at the Fermi level, which can make an insulator a metal. A partly filled 4f shell has several states in r²SCAN, and a calculation can end in one that is up to 0.1 eV per atom above the lowest.", "r²SCAN+rVV10 can choose the wrong magnetic order, or give one to a crystal that really has none."], "caution": "Some of these results are doubtful; see the notes after them.", "values": {"refractive_index_at_long_wavelengths": 1.92, "electronic_permittivity": 3.68, "refractive_index_at_589_nm": 1.95, "refractive_index_at_589_nm_by_polarisation": {"at 41° from c": 1.88, "at 4° from b": 1.99, "at 41° from a": 2.0}, "birefringence_at_long_wavelengths": 0.111, "birefringence_at_589_nm": 0.122, "abbe_number": 36, "onset_of_direct_absorption_at_1_per_μm_eV": 4.55, "onset_above_band_gap_eV": 0.92, "onset_of_direct_absorption_at_10_per_μm_eV": 5.74, "direct_absorption_at_589_nm_per_μm": 0, "efficiency_of_an_ideal_solar_cell_0.5_μm_thick_by_direct_absorption_percent": 0.1}, "structure": {"cell": {"a": 21.69, "b": 4.237, "c": 7.74, "beta": 90.38}, "sites": [["Pb", "2a", 0, 0, 0], ["Ce", "4i", 0.3388, 0, 0.6675], ["Br", "4i", 0.1097, 0, 0.548], ["Br", "4i", 0.1405, 0, 0.044], ["Br", "4i", 0.2638, 0, 0.3144], ["Br", "4i", 0.4804, 0, 0.7331]], "relaxed_in": "r²SCAN+rVV10", "starting_structure": "a calculated one from the Alexandria database"}, "ground_state": {"method": "r²SCAN+rVV10", "program": "dft", "energy_above_hull_meV_per_atom": 39, "magnetic_order": "antiferromagnetic", "kind_of_order_is_decided_in_this_method": false}, "notes_on_the_results": {"notes": ["Every transition is moved up by 2.73 eV, which makes the least direct gap 3.79 eV, as in HSE06. The band gap in HSE06 is 3.63 eV, and without phonons nothing is absorbed between the two.", "The transition across r²SCAN+rVV10's least direct gap is forbidden or nearly so: its Kane energy 2|p|²/m is under 0.01 eV. No transition at that point up to 3.0 eV higher has a mean Kane energy of 1 eV.", "Direct absorption that is under 1 per μm, but can still matter in a thick piece, begins at the least direct gap of 3.79 eV.", "Some polarisation reaches 1 per μm at 3.84 eV, but from 3.85 to 4.53 eV none does, and only at 4.97 eV do they all. The first polarisation lies at 47° from b and the last at 34° from c, 90° apart. In between, the strongest absorption falls back to 0.00 per μm, at 4.05 eV.", "Up to 11 eV, the mean ε₂, smoothed by 0.1 eV, has peaks of 0.41 at 5.0 eV, 5.7 at 7.8 eV and 6.1 at 9.3 eV.", "The shift exceeds the gap that it corrects, so the strength of the absorption near the edge is uncertain. Where that absorption is strong, the index is uncertain too, even at long wavelengths. In a magnet one shift for all transitions is crude, and those within an ion's own shell, which colour many such crystals, are missing. Its magnetic order, with its orbitals, has less symmetry than the given structure, and so adds to any difference between polarisations. Domains, or warmth, would average that part out. Local fields would lower the index and the absorption most for light polarised perpendicular to its layers. In our tests on four layered semiconductors, that index less the one within the layers was 0.2 to 0.6 too high, so a large birefringence may be half the real one, and a small one many times too small or of the wrong sign. With Pb, spin–orbit coupling could lower the edge by anything from almost nothing to about 1.2 eV, and no value from this spectrum is corrected for that. If p, d or f levels of Pb form a band edge, spin–orbit coupling mixes them, which can brighten a weak or forbidden transition, though not one that parity forbids, and can shrink the spread between polarisations. r²SCAN+rVV10 misplaces the f levels of Ce, so the transitions from or to them are unreliable.", "A weaker band lies below the main absorption, and the onset at 1 per μm may be either's.", "The remaining notes are on the crystal's structure and ground state.", "The magnetic order is undecided, since the states that were compared may fill their orbitals differently.", "In its magnetic order, a distortion shifts atoms by up to 0.01 Å, which is averaged out in the structure that is given.", "Beside the open 4f shell of trivalent Ce, the gap in r²SCAN+rVV10 usually opens at the 4f levels, and one of this size was typically a third of HSE06's in our tests."]}, "run_times": {"this_property": ["HSE06 single point with band energies (22 atoms, 12 k-points, bands at 7 k-points, spin-polarised): 25 min on 32 vCPUs (Intel Xeon).", "r²SCAN+rVV10 single point with independent-particle optics, with its SCF unconverged (22 atoms, 64 k-points, 171 empty bands, spin-polarised): 7.1 min on 16 vCPUs (Intel Xeon).", "r²SCAN+rVV10 single point with independent-particle optics (22 atoms, 64 k-points, 171 empty bands, k·p interpolation between the k-points, spin-polarised): 35 min on 32 vCPUs (Intel Xeon).", "r²SCAN+rVV10 single point with independent-particle optics (22 atoms, 64 k-points, 1 k-point for the optics, 84 empty bands, spin-polarised): 21 min on 16 vCPUs (Intel Xeon).", "Together these used 40 vCPU-hours."]}}